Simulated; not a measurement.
{"property": "hyperfine couplings of a paramagnetic defect, as ESR and ENDOR would see them", "host": "hafnon, HfSiO₄", "formula": "HfSiO4", "defect": "Si on a site of Hf next to Y on a site of Hf", "symbol": "Si_Hf–Y_Hf", "charge": 0, "spin_S": "1/2", "method": "Every coupling is calculated by DFT, and not measured, in the plane-wave PAW program VASP 6.6.1 (a patched build), with the tensors as in Szász, Hornos, Marsman and Gali (Phys. Rev. B 88, 075202). Each is under its method's name: the screened hybrid HSE06; DD-PBE0, an unscreened hybrid with a share of 1/ε∞ = 0.269 of exact exchange (with ε∞ from r²SCAN in our DFT code); the meta-GGA r²SCAN; or the GGA PBEsol. With less exact exchange a trapped carrier tends to spread further. The cell has 180 sites, on r²SCAN's lattice from our DFT code, with the Γ point alone, a cutoff of 400 eV and the PAW files Hf_sv, O, Si_GW and Y_sv. The starting structure and the spin came from an earlier search over sites, shapes and spins, in r²SCAN and HSE06 in our DFT code. HSE06 relaxed it at that spin, aiming at forces under 0.05 eV/Å. Each method was then made self-consistent at that one structure and spin, from HSE06's orbitals. The contact term includes VASP's perturbative term for the core's polarisation at O, which VASP finds with a GGA's potential in every method. It leaves out the frozen core's polarisation at Hf, Si and Y. No quadrupole coupling is given for Hf, as the field gradient there depends too much on the PAW file or on spin–orbit coupling. The calculation is scalar-relativistic, with no spin–orbit coupling, and so has no g shift and no orbital term. It has no vibrations either. Nuclear spins, moments and abundances are from EasySpin's table, after Stone (IAEA INDC(NDS)-0658 and 0650).", "lab_check": "For nuclei other than transition-metal guests' own, the method passed its check against 73 measured couplings of 45 centres: HSE06's median error in a coupling's size was 7%, with 65 within 30%. DD-PBE0's was 7%, r²SCAN's 10% and PBEsol's 19%. HSE06's median error in 16 measured quadrupole couplings' sizes was 8%, and 58 of 71 centres had the point group of their source's model. Signs weren't checked, and many of the measured values were read from abstracts or from others' tables. Another 8 measured centres have no finished calculation.", "known_error": "In tests in HSE06 on a few centres, the largest coupling of the atom with the most spin changed by up to 7% in a cell twice as large (5 centres, in SiC, AlN, Si₃N₄ and HfO₂), by up to 3% with a higher cutoff and finer grids (9 centres), and by under 1% when relaxed further (10). In the first two of those tests, weaker couplings changed by up to 11% and 6%. All of those were at the Γ point. For five more centres in smaller cells of InGaZnO₄, In₂O₃ and ZnO, three of them at a mean-value point, the higher cutoff and finer grids changed none by over 4%. In narrower gaps the spin reaches further, and the errors are larger: for Se⁺ in Si, in PBEsol, 512 sites on a mesh changed the nearest Si's coupling by about 20%, and a weaker one by over a factor of two. Each PAW file was tested on a few small radicals or free ions, against all-electron X2C in PySCF in the same functional, with the coupling's operator by our own code. Each isotope below has VASP's error in a for the worst test with s-like spin, and for the worst with pure p or d spin, whose a comes from polarisation alone, where there was such a test. Those errors are percentages of the all-electron HSE06 value, and a positive one lies on the side away from zero. With p or d spin, much of r²SCAN's and PBEsol's difference from HSE06 in a is this error in the core's treatment, so b and the atoms' spins compare the functionals more fairly. The field gradients weren't tested in that way. Quadrupole couplings of B, Zn, Ga, Ge and In may be somewhat off. Searching 61 defects again, with three times the random moves, found a lower state at 7 of their 183 stable charges (4%).", "definitions": "Couplings are for H = S·A·I, with the state's whole spin S, and include the sign of the isotope's magnetic moment. The isotropic part a is the contact term. The axial part b is half of the dipolar principal value of largest size, so an axial tensor has a + 2b along its axis and a − b across it. At g = 2, 28.0 MHz splits a line by 1 mT. Vzz is the electric field gradient's principal value of largest size, and η is |Vxx − Vyy|/|Vzz|. In the methods other than HSE06, b and Vzz are from the principal values whose axes lie nearest to HSE06's. An atom's spin is the net spin, in electrons, of all the space that is nearer to it than to any other atom, so a vacancy's is shared among its neighbours. The parts by angular momentum are those within its PAW sphere, which misses much of a diffuse orbital and can take in some of a neighbour's. Places are in Å from the defect's middle. They and the axes are in the Cartesian frame of the primitive cell below. A small v is a vacancy.", "notes": ["The search met a lower state, at this charge or another, in which the host had rearranged further or another defect had formed. That state wasn't taken as a start."], "structure_in_HSE06": {"in_words": "One Si lies 0.76 Å from an 8-fold site of Hf, with 5 O at 1.72 to 1.83 Å and 1 Si at 2.51 Å. One Y lies on an 8-fold site of Hf, with 8 O at 2.20 to 2.50 Å. Those two atoms are 3.80 Å apart.", "atoms_as_element_x_y_z_spin": ["Si 0.00 -1.85 -0.44 0.00", "Y 0.00 1.85 0.44 0.00", "O 0.01 -2.78 1.00 0.00", "O 0.00 -3.32 -1.38 0.00", "O -1.74 -1.56 -0.60 0.00", "O 1.74 -1.56 -0.60 0.00", "O 0.01 -0.47 0.76 0.00", "O 2.15 1.82 -0.01 0.01", "O -2.16 1.82 0.00 0.01", "O -0.02 4.03 0.80 0.00", "O 1.25 1.83 2.42 0.00", "O -1.25 1.84 2.42 0.00", "O 0.00 3.11 -1.58 0.01", "O 0.00 0.56 -1.70 0.88", "Si 0.01 -1.47 2.03 0.00"]}, "spin_on_all_atoms_by_element": {"HSE06": {"Hf": 0.0, "O": 1.01, "Si": -0.01, "Y": -0.01}, "DD-PBE0": {"Hf": 0.0, "O": 1.01, "Si": -0.01, "Y": 0.0}, "r²SCAN": {"Hf": 0.0, "O": 1.02, "Si": -0.01, "Y": -0.01}, "PBEsol": {"Hf": -0.01, "O": 1.02, "Si": -0.01, "Y": 0.0}}, "isotopes": {"⁸⁹Y": {"I": "1/2", "γ/2π_MHz/T": -2.095, "natural_abundance_percent": 100.0, "tests_on_radicals": {"with pure d spin": "none", "with s-like spin": {"all_electron_a_in_HSE06_MHz": -782, "VASP's_error_percent": {"HSE06": 3, "r²SCAN": 4, "PBEsol": 3}}, "VASP's_error_in_b_in_HSE06_percent": 8}}, "²⁹Si": {"I": "1/2", "γ/2π_MHz/T": -8.465, "natural_abundance_percent": 4.6832, "tests_on_radicals": {"with s-like spin": {"all_electron_a_in_HSE06_MHz": -416, "VASP's_error_percent": {"HSE06": 1, "r²SCAN": -5, "PBEsol": 2}}, "with pure p spin": {"all_electron_a_in_HSE06_MHz": -145, "VASP's_error_percent": {"HSE06": 3, "r²SCAN": -15, "PBEsol": 8}}, "VASP's_error_in_b_in_HSE06_percent": -1}}, "¹⁷O": {"I": "5/2", "γ/2π_MHz/T": -5.774, "Q_barn": -0.0256, "natural_abundance_percent": 0.038, "tests_on_radicals": {"with s-like spin": {"all_electron_a_in_HSE06_MHz": -275, "VASP's_error_percent": {"HSE06": 3, "r²SCAN": 15, "PBEsol": 6}}, "with pure p spin": {"all_electron_a_in_HSE06_MHz": -58.8, "VASP's_error_percent": {"HSE06": 5, "r²SCAN": 69, "PBEsol": 19}}, "VASP's_error_in_b_in_HSE06_percent": 2}}, "¹⁷⁷Hf": {"I": "7/2", "γ/2π_MHz/T": 1.728, "Q_barn": 3.37, "natural_abundance_percent": 18.6, "tests_on_radicals": {"with pure d spin": "none", "with s-like spin": {"all_electron_a_in_HSE06_MHz": 511, "VASP's_error_percent": {"HSE06": 10, "r²SCAN": 10, "PBEsol": 12}}, "VASP's_error_in_b_in_HSE06_percent": -7}}}, "about_the_shells": "No symmetry was imposed on the runs. The approximate point group has those of the crystal's operations that keep the nearby atoms within 0.07 Å (0.2 Å in a flexible network, if its bonds match), and the main spins and their couplings within 15%, in HSE06 or on a mesh if one was run. Spins and tensors are averaged over it, since the supercell and its k-point often have less symmetry than the defect. Where they split like nuclei by more than that, the group found is too low. A shell is the nuclei of one element that lie about as far from the defect's middle and whose principal values match within about 5% of the largest, by symmetry or by chance. Its values are their mean, and its place, neighbours and axis are those of one of them. Only the defect's own atoms, those with the most spin and the most strongly coupled are given, and none that lies nearly as close to the defect's image in the next cell. The values are for one frozen structure, whose spin can be gathered on fewer atoms than ESR finds. A real centre that hops or tunnels between like distortions shows their average, and one on another of the host's sites may differ.", "approximate_point_group": "Cs", "shells": [{"nucleus": "⁸⁹Y", "count": 1, "role": "the defect's own", "place_Å": "0.00 1.85 0.44", "from_the_nearest_atom_with_the_most_spin_Å": 2.5, "neighbours": "8 O at 2.20 to 2.50 Å", "spin_on_each_atom": {"HSE06": -0.005, "DD-PBE0": -0.004, "r²SCAN": -0.005, "PBEsol": -0.004}, "spin_in_its_sphere_in_HSE06": {"s": -0.001, "p": -0.003, "d": -0.005}, "isotropic_a_MHz": {"HSE06": 2.81, "DD-PBE0": 2.84, "r²SCAN": 3.01, "PBEsol": 2.36}, "axial_b_MHz": {"HSE06": -0.07, "DD-PBE0": -0.07, "r²SCAN": -0.08, "PBEsol": 0.0}, "principal_values_in_HSE06_MHz": [2.91, 2.84, 2.67], "axis_of_b_in_HSE06": "0.00 0.79 -0.61"}, {"nucleus": "²⁹Si", "count": 1, "role": "the defect's own", "place_Å": "0.00 -1.85 -0.44", "from_the_nearest_atom_with_the_most_spin_Å": 2.72, "neighbours": "5 O at 1.72 to 1.83 Å and 1 Si at 2.51 Å", "spin_on_each_atom": {"HSE06": -0.002, "DD-PBE0": -0.002, "r²SCAN": -0.002, "PBEsol": -0.002}, "isotropic_a_MHz": {"HSE06": 0.19, "DD-PBE0": 0.12, "r²SCAN": 0.44, "PBEsol": 1.52}, "axial_b_MHz": {"HSE06": -0.54, "DD-PBE0": -0.55, "r²SCAN": -0.46, "PBEsol": -0.28}, "principal_values_in_HSE06_MHz": [-0.89, 0.79, 0.68], "axis_of_b_in_HSE06": "0.00 0.91 -0.41"}, {"nucleus": "¹⁷O", "count": 1, "role": "the one with the most spin in HSE06", "place_Å": "0.00 0.56 -1.70", "neighbours": "1 Si at 1.70 Å and 1 Y at 2.50 Å", "spin_on_each_atom": {"HSE06": 0.875, "DD-PBE0": 0.887, "r²SCAN": 0.761, "PBEsol": 0.58}, "spin_in_its_sphere_in_HSE06": {"s": 0.012, "p": 0.69}, "isotropic_a_MHz": {"HSE06": -44.4, "DD-PBE0": -45.8, "r²SCAN": -87.2, "PBEsol": -19.2}, "core's_part_of_a_in_HSE06_MHz": 108, "axial_b_MHz": {"HSE06": -129, "DD-PBE0": -131, "r²SCAN": -114, "PBEsol": -84.3}, "principal_values_in_HSE06_MHz": [-303, 85.1, 84.2], "axis_of_b_in_HSE06": "1.00 0.00 0.00", "quadrupole_coupling_eQVzz/h_MHz": {"HSE06": -14.7, "DD-PBE0": -14.9, "r²SCAN": -12.5, "PBEsol": -8.38}, "η_in_HSE06": 0.46}, {"nucleus": "²⁹Si", "count": 1, "place_Å": "0.00 1.95 -2.67", "from_the_nearest_atom_with_the_most_spin_Å": 1.7, "neighbours": "4 O at 1.59 to 1.70 Å", "spin_on_each_atom": {"HSE06": -0.007, "DD-PBE0": -0.006, "r²SCAN": -0.011, "PBEsol": -0.006}, "spin_in_its_sphere_in_HSE06": {"s": -0.004, "p": -0.01, "d": 0.001}, "isotropic_a_MHz": {"HSE06": 30.5, "DD-PBE0": 30.6, "r²SCAN": 30.4, "PBEsol": 23.9}, "axial_b_MHz": {"HSE06": -1.06, "DD-PBE0": -1.06, "r²SCAN": -0.87, "PBEsol": -0.68}, "principal_values_in_HSE06_MHz": [32.3, 30.9, 28.4], "axis_of_b_in_HSE06": "0.00 -0.67 0.74"}, {"nucleus": "¹⁷O", "count": 2, "place_Å": "1.23 1.88 -3.70", "from_the_nearest_atom_with_the_most_spin_Å": 2.7, "neighbours": "1 Si at 1.61 Å and 2 Hf at 2.12 to 2.27 Å", "spin_on_each_atom": {"HSE06": 0.026, "DD-PBE0": 0.025, "r²SCAN": 0.036, "PBEsol": 0.042}, "spin_in_its_sphere_in_HSE06": {"p": 0.024}, "isotropic_a_MHz": {"HSE06": -1.41, "DD-PBE0": -1.5, "r²SCAN": -2.82, "PBEsol": -0.42}, "core's_part_of_a_in_HSE06_MHz": 4.04, "axial_b_MHz": {"HSE06": -5.17, "DD-PBE0": -4.92, "r²SCAN": -6.59, "PBEsol": -6.95}, "principal_values_in_HSE06_MHz": [-11.7, 3.86, 3.65], "axis_of_b_in_HSE06": "0.05 0.72 -0.69", "quadrupole_coupling_eQVzz/h_MHz": {"HSE06": 2.73, "DD-PBE0": 2.74, "r²SCAN": 2.36, "PBEsol": 2.15}, "η_in_HSE06": 0.97}, {"nucleus": "²⁹Si", "count": 1, "place_Å": "0.00 -1.40 -4.09", "from_the_nearest_atom_with_the_most_spin_Å": 3.1, "neighbours": "4 O at 1.59 to 1.65 Å", "spin_on_each_atom": {"HSE06": -0.001, "DD-PBE0": -0.001, "r²SCAN": -0.002, "PBEsol": -0.002}, "isotropic_a_MHz": {"HSE06": 1.37, "DD-PBE0": 1.19, "r²SCAN": 3.92, "PBEsol": 6.01}, "axial_b_MHz": {"HSE06": -0.37, "DD-PBE0": -0.38, "r²SCAN": -0.26, "PBEsol": -0.14}, "principal_values_in_HSE06_MHz": [1.83, 1.65, 0.63], "axis_of_b_in_HSE06": "0.00 0.61 0.79"}, {"nucleus": "¹⁷⁷Hf", "count": 1, "place_Å": "0.01 1.85 -5.62", "from_the_nearest_atom_with_the_most_spin_Å": 4.13, "neighbours": "8 O at 2.08 to 2.29 Å", "spin_on_each_atom": {"HSE06": 0.0, "DD-PBE0": 0.0, "r²SCAN": 0.0, "PBEsol": 0.0}, "isotropic_a_MHz": {"HSE06": -1.57, "DD-PBE0": -1.51, "r²SCAN": -1.62, "PBEsol": -1.63}, "axial_b_MHz": {"HSE06": 0.15, "DD-PBE0": 0.14, "r²SCAN": 0.17, "PBEsol": 0.17}, "principal_values_in_HSE06_MHz": [-1.78, -1.67, -1.27], "axis_of_b_in_HSE06": "1.00 0.00 0.00"}, {"nucleus": "¹⁷⁷Hf", "count": 1, "place_Å": "-0.01 5.16 -1.07", "from_the_nearest_atom_with_the_most_spin_Å": 4.64, "neighbours": "8 O at 2.11 to 2.29 Å", "spin_on_each_atom": {"HSE06": -0.001, "DD-PBE0": 0.0, "r²SCAN": -0.001, "PBEsol": -0.001}, "isotropic_a_MHz": {"HSE06": -1.26, "DD-PBE0": -1.24, "r²SCAN": -1.39, "PBEsol": -1.47}, "axial_b_MHz": {"HSE06": -0.04, "DD-PBE0": -0.04, "r²SCAN": -0.04, "PBEsol": -0.05}, "principal_values_in_HSE06_MHz": [-1.35, -1.23, -1.2]}], "agreement_between_methods": {"about": "Each is against HSE06. The overlap is 1 − Σ|s − s′|/Σ(|s| + |s′|) over all atoms, and is 1 where their spins are the same. The counts and the mean are over the shells above that have a principal value of 5 MHz or more in HSE06, and the mean is of the changes' sizes, in the principal value whose axis lies nearest to that of HSE06's largest. DD-PBE0 has nearly HSE06's share of exact exchange in this host, so their agreement is little test.", "DD-PBE0": {"overlap_of_the_atoms'_spins": 0.99, "shells_with_the_same_sign_of_a": "3 of 3", "same_strongest_shell": true, "mean_change_in_the_largest_principal_value_percent": 2}, "r²SCAN": {"overlap_of_the_atoms'_spins": 0.88, "shells_with_the_same_sign_of_a": "3 of 3", "same_strongest_shell": true, "mean_change_in_the_largest_principal_value_percent": 14}, "PBEsol": {"overlap_of_the_atoms'_spins": 0.71, "shells_with_the_same_sign_of_a": "3 of 3", "same_strongest_shell": true, "mean_change_in_the_largest_principal_value_percent": 27}}, "host_crystal": {"space_group": "I4_1/amd", "primitive_cell_Å": ["3.2906 3.2906 2.9854", "-3.2906 -3.2906 2.9854", "3.2906 -3.2906 -2.9854"], "supercell_matrix": [[3, 1, 1], [-1, 0, 2], [-2, -3, -2]], "nearest_image_Å": 13.7}, "run_times": ["a rough start in PBEsol or PBEsol+U, an HSE06 relaxation, and the couplings in HSE06 and then in the three other methods, in VASP (180 atoms): 17,121 s on 16 vCPUs (AMD EPYC)."]}